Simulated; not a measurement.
{"formula": "ZrMnCu4", "space_group": "F-43m", "property": "magnetic ground state among collinear orders", "method": {"name": "r²SCAN", "program": "dft", "known_error": "On metals of V to Ni other than oxides and halides in our tests, it told rightly whether a magnet has a net moment or is an antiferromagnet in 82 of 96, made strong magnets' net moments 14% too large on average, and gave moments to 13 of 22 that have no magnetic order. Its competing phases and elements may have used any of our builds. Put on one zero, their energies agreed within 0.13 meV per atom in nine of ten, but about one magnetic run in fifty ended in another state."}, "notes": ["The moments are spins alone, and a site's is that within a sphere whose radius is about 0.4 of its atom's shortest bond.", "Moments that are too large can reverse the polarisation's sign, as they do in iron.", "In our tests r²SCAN made most magnetic metals' net moments too large, a few by over half. A weak moment can be several times too large, and even a large one may not be real."], "caution": "Some of these results are doubtful; see the notes after them.", "values": {"magnetic_order": "ferromagnetic", "kind_of_order_is_decided_in_this_method": false, "net_moment_μB_per_formula_unit": 3.9, "magnetisation_T": 0.55, "site_moments_μB": {"Zr": -0.17, "Mn": 4.09}, "spin_polarisation_at_fermi_level_percent": -16, "list_of_orders": [{"order": "spins opposed in half of the Mn–Mn pairs at 4.90 Å and all at 6.93 Å", "energy_meV_per_magnetic_atom": -3.5}, {"order": "parallel spins", "energy_meV_per_magnetic_atom": 0}, {"order": "spins opposed in 2/3 of the Mn–Mn pairs at 4.90 Å and 1/3 at 6.93 Å", "energy_meV_per_magnetic_atom": 8.5}, {"order": "spins opposed in 2/3 of the Mn–Mn pairs at 4.90 Å and none at 6.93 Å", "energy_meV_per_magnetic_atom": 23}]}, "structure": {"cell": {"a": 6.925}, "sites": [["Zr", "4a", 0, 0, 0], ["Mn", "4c", 0.25, 0.25, 0.25], ["Cu", "16e", 0.6244, 0.6244, 0.6244]], "relaxed_in": "r²SCAN", "starting_structure": "a calculated one from the Alexandria database"}, "ground_state": {"method": "r²SCAN", "program": "dft", "energy_above_hull_meV_per_atom": 32}, "notes_on_the_results": {"notes": ["By their coarse meshes of k-points, the list's energies can be several meV off.", "The polarisation is averaged over about 0.1 eV, and is negative since it favours the minority spin.", "The magnetic order is undecided, since the lowest states are too close to rank with confidence. One of them has opposed spins and no net moment, and the values are for another.", "This is the lowest state found from four collinear starts. The list's distances and energies, per Mn, are from rougher runs with fewer k-points, on the structure relaxed from parallel spins. With the two compared states relaxed and with the full k-points, the best other state lies 2.0 meV per Mn higher."]}}